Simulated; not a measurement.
{"formula": "SrNb5Se8", "space_group": "C2/m", "property": "relaxed structure and formation energy", "method": {"name": "r²SCAN", "program": "dft", "known_error": "On compounds other than oxides and halides in our tests, it missed measured formation enthalpies by 0.06 eV per atom and volumes by 1.6% on average. Its competing phases and elements may have used any of our builds. Put on one zero, their energies agreed within 0.13 meV per atom in nine of ten, but about one magnetic run in fifty ended in another state."}, "notes": ["A learned potential took the relaxation's first steps, and DFT finished it. No distortion of lower symmetry was looked for, except any that an order of spins or orbitals brings, so the crystal may be unstable against one.", "The hull is built from a list of measured and predicted phases of these elements, in the same method. Most of those were relaxed by a learned potential and then loosely by DFT, which in a few left the potential's cell as it was.", "In our tests the cohesive energies of 22 transition metals missed by 0.4 eV per atom on average, and a compound carries its elements' errors in proportion.", "The states at the Fermi level are averaged over about 0.1 eV.", "A label such as Nb1 counts that element's sites, in the structure's order.", "Our list of phases has no other structure of this formula, so none was compared."], "caution": "Some of these results are doubtful; see the notes after them.", "values": {"formation_energy_eV_per_atom": -1.116, "energy_above_hull_meV_per_atom": 110, "cohesive_energy_eV_per_atom": 4.99, "band_gap_eV": 0.0, "states_at_fermi_level_per_eV_per_atom": 0.25, "unenhanced_sommerfeld_coefficient_mJ_per_K2_per_mol_of_atoms": 0.6, "density_g_per_cm3": 6.68, "volume_Å3_per_atom": 21.01, "magnetic_order": "antiferromagnetic", "kind_of_order_is_decided_in_this_method": false, "net_moment_μB_per_formula_unit": 0.0, "dimensions_of_bonding": 3, "is_polar": false, "nearest_neighbours_Å": {"Nb–Se": 2.5, "Sr–Se": 3.2}, "neighbours": {"Sr": "10 Se (4 at 3.20, 4 at 3.29 and 2 at 3.52 Å)", "Nb1": "6 Se (4 at 2.63 and 2 at 2.66 Å) and 4 Nb at 3.15 Å [NbSe₆ octahedron, angles 78 to 102°]", "Nb2 and Nb3": "6 Se at 2.50 to 2.86 Å and 5 Nb (2 at 2.95 to 3.15 and 3 at 3.54 to 3.57 Å) [NbSe₆ octahedron, uneven bonds, angles 77 to 110°]", "Se1": "4 Nb (1 at 2.50, 2 at 2.63 and 1 at 2.69 Å) and 1 Sr at 3.52 Å", "Se2": "5 Nb (2 at 2.76, 2 at 2.84 and 1 at 2.86 Å)", "Se3 and Se4": "3 Nb at 2.56 to 2.66 Å and 2 Sr at 3.20 to 3.29 Å"}, "shortest_distances_of_other_pairs_Å": {"Sr–Sr": 3.54}, "lowest_mixture_of_other_formulas": [{"formula": "Nb3Se4", "space_group": "P6_3/m", "share_of_atoms": 0.667, "formation_energy_eV_per_atom": -1.028, "structure_is_from": "the Materials Project"}, {"formula": "SrNb3Se6", "space_group": "P6_3/mcm", "share_of_atoms": 0.238, "formation_energy_eV_per_atom": -1.323, "structure_is_by_analogy": true}, {"formula": "SrSe", "space_group": "Fm-3m", "share_of_atoms": 0.095, "formation_energy_eV_per_atom": -2.376, "structure_is_from": "the Materials Project"}], "energy_above_that_mixture_meV_per_atom": 110}, "structure": {"cell": {"a": 18.331, "b": 3.543, "c": 9.366, "beta": 104.69}, "sites": [["Sr", "2a", 0, 0, 0], ["Nb", "2d", 0, 0.5, 0.5], ["Nb", "4i", 0.1403, 0, 0.486], ["Nb", "4i", 0.2125, 0, 0.8773], ["Se", "4i", 0.0744, 0, 0.689], ["Se", "4i", 0.2603, 0, 0.3408], ["Se", "4i", 0.3544, 0, 0.9988], ["Se", "4i", 0.4223, 0, 0.7045]], "relaxed_in": "r²SCAN", "before_relaxation": {"source": "a calculated one from the Materials Project", "space_group": "C2/m", "cell": {"a": 18.423, "b": 3.551, "c": 9.398, "beta": 104.43}, "sites": [["Sr", "2a", 0, 0, 0], ["Nb", "2d", 0, 0.5, 0.5], ["Nb", "4i", 0.1403, 0, 0.4879], ["Nb", "4i", 0.2122, 0, 0.8744], ["Se", "4i", 0.0735, 0, 0.6927], ["Se", "4i", 0.2595, 0, 0.341], ["Se", "4i", 0.3539, 0, 0.9979], ["Se", "4i", 0.4212, 0, 0.704]]}}, "notes_on_the_results": {"notes": ["Through its 10 Se, Sr shares faces with 2 Sr and 2 Nb, edges with 6 Nb, and corners with 14 Nb. Through its 6 Se, Nb1 shares edges with 4 Sr and 6 Nb, and corners with 4 Nb (Nb–Se–Nb 133°). Through its 6 Se, Nb2 shares a face with 1 Nb, edges with 1 Sr and 6 Nb, and corners with 3 Sr and 4 Nb (Nb–Se–Nb 128 to 130°). Through its 6 Se, Nb3 shares faces with 1 Sr and 1 Nb, edges with 4 Nb, and corners with 4 Sr and 6 Nb (Nb–Se–Nb 128 to 133°).", "The formation energy is relative to fcc Sr (ferromagnetic in r²SCAN, unlike the real metal; the moments lower that metal by about 8 meV per Sr atom), bcc Nb and trigonal Se.", "The relaxed crystal is itself among the listed phases, one from the Materials Project, and the Materials Project or the COD lists a sample in its space group.", "The magnetic order is undecided, since the lowest states are too close to rank with confidence. DFT often gives a metal weak moments that the real one lacks, so this one's may not be real."]}, "run_times": {"relaxation_and_ground_state": ["r²SCAN single point, 2 runs (14 atoms): 17 s (120 k-points, light settings) and 21 s (40 k-points, spin-polarised) on 4 vCPUs (AMD EPYC).", "r²SCAN single point, 23 runs: from 10 s (14 atoms, 120 k-points, spin-polarised, light settings) to 92 s (56 atoms, 36 k-points, spin-polarised, light settings) on 16 vCPUs (AMD EPYC), summing to 13 min.", "r²SCAN relaxation, 2 runs (14 atoms, 144 k-points, 7 steps): 14 s and 35 s (spin-polarised) on 16 vCPUs (AMD EPYC).", "r²SCAN single point with band energies (28 atoms, 180 k-points, bands at 131 k-points, spin-polarised): 2.2 min on 16 vCPUs (AMD EPYC).", "Together these used 4.3 vCPU-hours."]}}